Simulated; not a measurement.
{"formula": "LaTiO3", "space_group": "Pnma", "property": "magnetic ground state among collinear orders", "method": {"name": "r²SCAN", "program": "dft", "known_error": "On oxides and halides that come out as metals without a U in our tests, it told rightly whether a magnet has a net moment or is an antiferromagnet in 25 of 44, and gave moments to 32 of 38 that have no magnetic order."}, "notes": ["The moments are spins alone, and a site's is that within a sphere whose radius is about 0.4 of its atom's shortest bond.", "Without a U, r²SCAN can turn an insulating oxide or halide with moments into a metal.", "r²SCAN can give a metal moments that are too large, or that the real one lacks, and can choose the wrong order."], "caution": "Some of these results are doubtful; see the notes after them.", "values": {"magnetic_order": "antiferromagnetic", "kind_of_order_is_decided_in_this_method": true, "net_moment_μB_per_formula_unit": 0.0, "site_moments_μB": {"Ti": [0.55, -0.55]}, "list_of_orders": [{"order": "the ground state's order (spins opposed in all of the Ti–Ti pairs at 3.94 Å, none at 3.97 Å, 4/5 at 5.60 Å and none at 5.63 Å)", "energy_meV_per_magnetic_atom": -10.0}, {"order": "spins opposed in half of the Ti–Ti pairs at 3.94 Å, none at 3.97 Å, 2/5 at 5.60 Å and none at 5.63 Å", "energy_meV_per_magnetic_atom": -3.4}, {"order": "spins opposed in all of the Ti–Ti pairs at 3.94 Å, half at 3.97 Å, 3/5 at 5.60 Å and all at 5.63 Å", "energy_meV_per_magnetic_atom": -1.2}, {"order": "parallel spins", "energy_meV_per_magnetic_atom": 0}, {"order": "spins opposed in all of the Ti–Ti pairs at 3.94 Å, all at 3.97 Å, none at 5.60 Å and none at 5.63 Å", "energy_meV_per_magnetic_atom": 9.2}]}, "measured": ["The measured magnetic order is antiferromagnetic, in a G-type pattern, slightly canted, by neutron diffraction, on a single crystal, at low temperature (Keimer et al., arXiv:cond-mat/0002014, 2000).", "The measured ordered moment of its Ti atoms is 0.57 μB, at a low temperature, by neutron diffraction, on a powder (Cwik et al., arXiv:cond-mat/0302087, 2003).", "A real order can be non-collinear, or repeat over a longer distance than any of the few arrangements that are calculated.", "An ordered moment that is measured by neutrons includes the orbital part, and in an antiferromagnet is lowered by zero-point fluctuations of the spins, while a calculated one is the spin within a sphere.", "Measured on LaTiO3 (phase not stated): saturation moment per atom 0.0014 μB (4.2 K, weak ferromagnet).", "Measured on LaTiO3 (phase not stated): saturation moment per atom 0.0014 μB (polycrystal, 4.2 K, weak ferromagnet, approximate value)."], "structure": {"cell": {"a": 5.603, "b": 7.944, "c": 5.588}, "sites": [["La", "4c", 0.0494, 0.25, 0.4932], ["Ti", "4a", 0, 0, 0], ["O", "4c", 0.4937, 0.25, 0.5763], ["O", "8d", 0.2037, 0.5384, 0.7097]], "relaxed_in": "r²SCAN", "starting_structure": "a measured one from the Crystallography Open Database"}, "ground_state": {"method": "r²SCAN", "program": "dft", "energy_above_hull_meV_per_atom": 0}, "notes_on_the_results": {"notes": ["By their coarse meshes of k-points, the list's energies can be several meV off.", "Spins are parallel out to 3.96 Å, and opposed in all of the Ti–Ti pairs at 3.97 Å and in none at 5.59 Å. The spins form alternating (010) layers, 4.0 Å apart. The pairs that O bridges at over 140° are Ti–O–Ti at 3.96 Å (154°), all parallel; and Ti–O–Ti at 3.97 Å (156°), all opposed.", "This is the lowest state found from 18 collinear starts. The list's distances and energies, per Ti, are from rougher runs with fewer k-points, on the structure relaxed from parallel spins. With the two compared states relaxed and with the full k-points, this state lies 13.7 meV per Ti below parallel spins. The list leaves out further states, from +1.2 up."]}}